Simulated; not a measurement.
{"formula": "Hf4PN3", "space_group": "P6_3/mmc", "property": "plasma frequency and Fermi velocity", "method": {"name": "r²SCAN", "program": "The DFT code and BoltzTraP2 26.3.1", "known_error": "In our tests on 28 metals, its plasma frequencies missed the measured ones by 13% in the median and were mostly too high, most of all in the magnets Fe and FeSn, at 1.7 and 2.6 times the measured."}, "notes": ["BoltzTraP2 interpolated the bands from 9747 irreducible k-points. The sums over the Fermi surface are at 300 K, without spin–orbit coupling. The plasma frequency is Drude's, unscreened. All electrons are taken to have one mean free path λ, which isn't calculated. Correlations that make electrons heavier are left out."], "caution": "Some of these results are doubtful; see the notes after them.", "values": {"plasma_frequency_eV": 2.85, "rms_fermi_velocity_1e5_m_per_s": 4.87, "resistivity_times_mean_free_path_1e-16_ohm_m2": 31.6, "lowest_plasma_frequency_eV": 2.74, "highest_plasma_frequency_eV": 2.9, "resistivity_times_mean_free_path_along_best_axis_1e-16_ohm_m2": 30.4, "resistivity_times_mean_free_path_along_worst_axis_1e-16_ohm_m2": 34.3}, "structure": {"cell": {"a": 3.275, "c": 22.41}, "sites": [["Hf", "4e", 0, 0, 0.1711], ["Hf", "4f", "1/3", "2/3", 0.0599], ["P", "2c", "1/3", "2/3", 0.25], ["N", "2a", 0, 0, 0], ["N", "4f", "1/3", "2/3", 0.6127]], "relaxed_in": "r²SCAN", "starting_structure": "a calculated one from the Open Quantum Materials Database"}, "ground_state": {"method": "r²SCAN", "program": "dft", "energy_above_hull_meV_per_atom": 98, "magnetic_order": "none"}, "notes_on_the_results": {"notes": ["The plasma frequency is 2.90 eV in the ab plane and 2.74 along c, with a root mean square of 2.85. On their own k-mesh, these sums have 0.17 states per eV and atom at the Fermi level.", "The resistivity times λ is 30.4 × 10⁻¹⁶ Ω m² in the ab plane and 34.3 along c, with a harmonic mean of 31.6.", "These figures aren't quite converged: between the two densest k-meshes that were used, the lowest, the middle and the highest plasma frequency differ by 0.17, 0.00 and 0.00 eV, and their root mean square by 2%."]}, "run_times": {"this_property": ["r²SCAN single point with band energies, 24 runs (16 atoms, 288 k-points): from 13 s (bands at 88 k-points) to 1.8 min (bands at 1,218 k-points) on 16 vCPUs, summing to 20 min.", "BoltzTraP2, band interpolation and Boltzmann transport, 5 runs (16 atoms, 9 bands): from 4 s (48 irreducible k-points) to 18 s (1,400 irreducible k-points) on 4 vCPUs (AMD EPYC), summing to 38 s.", "BoltzTraP2, band interpolation and Boltzmann transport, 2 runs (16 atoms, 9 bands): 84 s (3,829 irreducible k-points) and 9.9 min (9,747 irreducible k-points) on 32 vCPUs (Intel Xeon).", "Together these used 11 vCPU-hours."]}}